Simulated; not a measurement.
{"formula": "BiInGeO5", "space_group": "C2/c", "property": "spin–orbit splittings at the band edges", "method": {"name": "r²SCAN with spin–orbit coupling", "program": "dft", "known_error": "In our tests on 11 semiconductors with no atom heavier than tellurium, r²SCAN's split-off energies were typically 5% under the measured ones (in Carrier and Wei, arXiv:cond-mat/0403409), while its gaps are usually too narrow, and its spin splittings have had only one test against measurement (Sakano et al., arXiv:1205.3005)."}, "notes": ["The bands, and so the gap, were made self-consistent with spin–orbit coupling, with no atom moved.", "The crystal has an inversion, which with time reversal keeps every level twofold, so no band's spins are split.", "Coordinates of k are in the reciprocal axes of the conventional cell.", "The remaining notes are on the crystal's structure and ground state.", "With spin–orbit coupling a gap in r²SCAN is usually too narrow, so it needn't be nearer the real one than the gap without."], "structure": {"cell": {"a": 6.829, "b": 9.522, "c": 7.223, "beta": 112.88}, "sites": [["Bi", "4e", 0, 0.3184, 0.25], ["In", "4a", 0, 0, 0], ["Ge", "4e", 0, 0.6741, 0.25], ["O", "4e", 0, 0.0971, 0.25], ["O", "8f", 0.1184, 0.2183, 0.6192], ["O", "8f", 0.177, 0.4317, 0.9387]], "relaxed_in": "r²SCAN", "starting_structure": "a calculated one from the Alexandria database"}, "values": {"r²SCAN_gap_without_the_coupling_eV": 3.23, "r²SCAN_gap_with_the_coupling_eV": 2.82, "valence_top_at": "near k = (0.28, 0, −0.36)", "conduction_bottom_at": "near k = (0.14, 0, −0.14)", "valence_spin_splitting_meV": 0, "valence_spin_splitting_coefficient_α_eV_Å": 0, "conduction_spin_splitting_meV": 0, "conduction_spin_splitting_coefficient_α_eV_Å": 0}, "ground_state": {"method": "r²SCAN", "program": "dft", "energy_above_hull_meV_per_atom": 50, "magnetic_order": "none"}, "notes_on_the_results": {"notes": ["Without the coupling, neither edge is a threefold level that lies clear of the other bands, so no split-off energy is given.", "The remaining notes are on the crystal's structure and ground state.", "Without spin–orbit coupling, a wide gap in r²SCAN of an oxide of Bi is typically within about 10% of the measured edge of absorption."]}, "run_times": {"this_property": ["r²SCAN+SOC single point with band energies (16 atoms, 45 k-points, with a search for the band edges over many further k-points): 18 s on 16 vCPUs (AMD EPYC)."]}}